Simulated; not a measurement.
{"formula": "LiCdInF6", "space_group": "P4_2nm", "property": "refractive index and optical absorption", "method": {"name": "r²SCAN by independent particles, moved to HSE06's gap, without excitons, local fields, phonons or spin–orbit coupling", "program": "dft", "known_error": "In our tests on 54 crystals with direct gaps over 1.2 eV, it missed the refractive index measured below the gap by 3% on average, while Abbe numbers were about a quarter too high, and absorption near the edge was often only half the measured."}, "notes": ["The onsets rest on HSE06's gap, which is too narrow in such halides, and leave out excitons, which lower a real edge and so take back part of that error. In our tests on five, that gap lay from 1.5 eV under the measured edge of absorption to 0.3 above it.", "The remaining notes are on the crystal's structure and ground state.", "The gap of a halide in r²SCAN is typically 25 to 35% too narrow, by our tests."], "structure": {"cell": {"a": 4.917, "c": 9.862}, "sites": [["Li", "2a", 0, 0, 0], ["Cd", "2a", 0, 0, 0.3313], ["In", "2a", 0, 0, 0.6647], ["F", "4c", 0.1844, 0.1844, 0.8315], ["F", "4c", 0.2008, 0.2008, 0.1555], ["F", "4c", 0.2032, 0.2032, 0.5088]], "relaxed_in": "r²SCAN", "starting_structure": "a calculated one from the Alexandria database"}, "values": {"refractive_index_at_long_wavelengths": 1.48, "electronic_permittivity": 2.2, "refractive_index_at_589_nm": 1.49, "refractive_index_at_589_nm_by_polarisation": {"across c": 1.48, "along c": 1.51}, "birefringence_at_long_wavelengths": 0.026, "birefringence_at_589_nm": 0.026, "abbe_number": 75, "onset_of_direct_absorption_at_1_per_μm_eV": 6.78, "onset_above_band_gap_eV": 0.68, "onset_of_direct_absorption_at_10_per_μm_eV": 7.4, "direct_absorption_at_589_nm_per_μm": 0, "efficiency_of_an_ideal_solar_cell_0.5_μm_thick_by_direct_absorption_percent": 0.0}, "ground_state": {"method": "r²SCAN", "program": "dft", "energy_above_hull_meV_per_atom": 30, "magnetic_order": "none"}, "notes_on_the_results": {"notes": ["Every transition is moved up by 1.43 eV, which makes the least direct gap 6.42 eV, as in HSE06. The band gap in HSE06 is 6.10 eV, and without phonons nothing is absorbed between the two.", "The transition across r²SCAN's least direct gap, at Γ, is forbidden or nearly so: its Kane energy 2|p|²/m is under 0.01 eV. The first transition at that point whose mean Kane energy is 1 eV or more lies 0.51 eV higher.", "Direct absorption that is under 1 per μm, but can still matter in a thick piece, begins at the least direct gap of 6.42 eV.", "Some polarisation reaches 1 per μm at 6.75 eV, and at 6.88 eV all of them do, a spread of 0.12 eV. By axis, it is first reached at 6.75 eV across c and 6.88 eV along c.", "Up to 13 eV, the mean ε₂, smoothed by 0.1 eV, has peaks of 1.2 at 9.4 eV, 1.3 at 10.3 eV and 1.6 at 12.4 eV."]}, "run_times": {"this_property": ["HSE06 single point (18 atoms, 32 k-points): 11 s on 16 vCPUs (AMD EPYC).", "r²SCAN single point with independent-particle optics (18 atoms, 64 k-points, 131 bands, k·p interpolation between the k-points): 1.7 min on 4 vCPUs (Intel Xeon).", "r²SCAN single point with independent-particle optics (18 atoms, 64 k-points, 1 k-point for the optics, 34 empty bands): 28 s on 4 vCPUs (Intel Xeon).", "Together these used 11 vCPU-minutes."]}}